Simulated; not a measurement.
{"series": "cyclo[C(CH2)CHCHCHCH]* → cyclo[C(CH)CHCHCHCH]* + H*, on the clean faces of conductors", "what_changes": "the face", "about": "These values are gathered from the members' own records, and the series may have further members that aren't given here. A pair of members is compared in the methods that have both. The methods disagree on it if two put it in opposite orders, each by more than any stated margin, and it's otherwise too close to tell if one is within that margin. Signs are counted likewise. A percentage is null where the mean size is within the margin. Agreement between methods doesn't show that they're right.", "quantities": [{"quantity": "the reaction's energy, in eV", "methods_and_checks": ["Plane-wave PAW DFT. rev-vdW-DF2 made the structures and vibrations, from starts that learned potentials proposed, and r²SCAN+rVV10, optB88-vdW and RPBE are single points on those structures. optB88-vdW is close kin to rev-vdW-DF2, so their agreement shows little, and RPBE has no dispersion, so it binds large fragments too weakly. A star marks what is adsorbed. Each fragment is alone in its cell on a clean face, where a film that grows is crowded and rough. Energies are electronic, with no zero-point energy unless they say so. Against 9 binding energies of H, O and small molecules on Ru, Rh and Ir, derived from measurements, the mean absolute error was 0.33 eV (29% of the mean size) in rev-vdW-DF2, 0.49 (43%) in r²SCAN+rVV10, 0.33 (29%) in optB88-vdW and 0.29 (25%) in RPBE. In rev-vdW-DF2, all of them were too strong. RPBE's error is mostly that of NH₃ and two alkanes, which it binds too weakly or not at all. In rev-vdW-DF2, 7 differences between them of over 0.2 eV (0.61 on average) were 25% off, and 100% had the right sign. So rev-vdW-DF2 missed our pass mark (0.2 eV and 25%, with differences under 50% off and 85% right in sign). Trends between faces are barely tested. No measured case had a halogen, a precursor or a large ligand, or was on Mo or a compound."], "members": [{"member": "HfN(100)", "rev-vdW-DF2": 0.88, "r²SCAN+rVV10": 0.63, "optB88-vdW": 0.77, "RPBE": 0.79}, {"member": "HfSi(210)", "rev-vdW-DF2": 0.43, "r²SCAN+rVV10": 0.44, "optB88-vdW": 0.49, "RPBE": 0.7}, {"member": "Ir(100)", "rev-vdW-DF2": 0.1, "r²SCAN+rVV10": 0.04, "optB88-vdW": 0.23, "RPBE": 0.24}, {"member": "Ir(111)", "rev-vdW-DF2": 0.59, "r²SCAN+rVV10": 0.54, "optB88-vdW": 0.68, "RPBE": 0.67}, {"member": "Ir(211)", "rev-vdW-DF2": 0.14, "r²SCAN+rVV10": 0.05, "optB88-vdW": 0.23, "RPBE": 0.29}, {"member": "PtSi(011)", "rev-vdW-DF2": 0.58, "r²SCAN+rVV10": 0.55, "optB88-vdW": 0.57, "RPBE": 0.42}, {"member": "Rh(100)", "rev-vdW-DF2": 0.28, "r²SCAN+rVV10": 0.23, "optB88-vdW": 0.39, "RPBE": 0.46}, {"member": "Rh(111)", "rev-vdW-DF2": 0.47, "r²SCAN+rVV10": 0.44, "optB88-vdW": 0.59, "RPBE": 0.59}, {"member": "Rh(211)", "rev-vdW-DF2": 0.32, "r²SCAN+rVV10": 0.23, "optB88-vdW": 0.44, "RPBE": 0.47}, {"member": "Ru(0001)", "rev-vdW-DF2": 0.16, "r²SCAN+rVV10": 0.09, "optB88-vdW": 0.31, "RPBE": 0.31}, {"member": "δ-Ni₂Si(100)", "rev-vdW-DF2": 0.67, "r²SCAN+rVV10": 0.58, "optB88-vdW": 0.7, "RPBE": 0.65}], "agreement": {"margin": 0.05, "all methods but RPBE": {"on_each_member's_sign": {"agree": 9, "disagree": 0, "too_close_to_tell": 2}, "on_each_pair's_order": {"agree": 44, "disagree": 0, "too_close_to_tell": 11}}, "all methods": {"on_each_member's_sign": {"agree": 9, "disagree": 0, "too_close_to_tell": 2}, "on_each_pair's_order": {"agree": 39, "disagree": 3, "too_close_to_tell": 13}}, "r²SCAN+rVV10 against rev-vdW-DF2": {"on_each_member's_sign": {"agree": 9, "disagree": 0, "too_close_to_tell": 2}, "on_each_pair's_order": {"agree": 46, "disagree": 0, "too_close_to_tell": 9}, "mean_difference": -0.0727, "mean_absolute_difference_as_percent_of_the_mean_size": 17.7, "mean_absolute_difference_in_changes_between_members_as_percent_of_their_mean_size": 22.6}, "optB88-vdW against rev-vdW-DF2": {"on_each_member's_sign": {"agree": 11, "disagree": 0}, "on_each_pair's_order": {"agree": 47, "disagree": 0, "too_close_to_tell": 8}, "mean_difference": 0.0709, "mean_absolute_difference_as_percent_of_the_mean_size": 22.1, "mean_absolute_difference_in_changes_between_members_as_percent_of_their_mean_size": 28.2}, "RPBE against rev-vdW-DF2": {"on_each_member's_sign": {"agree": 11, "disagree": 0}, "on_each_pair's_order": {"agree": 43, "disagree": 2, "too_close_to_tell": 10}, "mean_difference": 0.0882, "mean_absolute_difference_as_percent_of_the_mean_size": 32.7, "mean_absolute_difference_in_changes_between_members_as_percent_of_their_mean_size": 48.5}}}, {"quantity": "the barrier, as the rise from the reactants to the highest of them, the top and the products, in eV", "methods_and_checks": ["Plane-wave PAW DFT. rev-vdW-DF2 made the structures and vibrations, from starts that learned potentials proposed, and r²SCAN+rVV10, optB88-vdW and RPBE are single points on those structures. optB88-vdW is close kin to rev-vdW-DF2, so their agreement shows little, and RPBE has no dispersion, so it binds large fragments too weakly. A star marks what is adsorbed. Each fragment is alone in its cell on a clean face, where a film that grows is crowded and rough. Energies are electronic, with no zero-point energy unless they say so. Against 15 barriers of small molecules on Ru, Rh, Ir and NiAl, derived from measurements (three are those of functionals that match molecular beams, one of them RPBE), the mean absolute error was 0.41 eV (46% of the mean size) in rev-vdW-DF2, 0.50 (55%) in r²SCAN+rVV10, 0.35 (39%) in optB88-vdW and 0.16 (18%) in RPBE. On average rev-vdW-DF2 put the 7 from the gas 0.56 eV (77%) too low, the 5 splittings on the surface 0.29 eV (31%) too low and the 3 recombinations 0.28 eV (22%) too high. In rev-vdW-DF2, 29 differences between them of over 0.2 eV (0.87 on average) were 58% off, and 86% had the right sign. So rev-vdW-DF2 missed our pass mark (0.2 eV and 25%, with differences under 50% off and 85% right in sign). RPBE met it. Trends between faces are barely tested. No measured case had a halogen, a precursor or a large ligand, or was on Mo or a silicide."], "members": [{"member": "HfN(100)", "rev-vdW-DF2": 1.8, "r²SCAN+rVV10": 1.78, "optB88-vdW": 1.75, "RPBE": 1.81}, {"member": "HfSi(210)", "rev-vdW-DF2": 1.11, "r²SCAN+rVV10": 1.18, "optB88-vdW": 1.2, "RPBE": 1.33}, {"member": "Ir(100)", "rev-vdW-DF2": 0.78, "r²SCAN+rVV10": 0.77, "optB88-vdW": 0.91, "RPBE": 0.91}, {"member": "Ir(111)", "rev-vdW-DF2": 1.1, "r²SCAN+rVV10": 1.11, "optB88-vdW": 1.21, "RPBE": 1.19}, {"member": "Ir(211)", "rev-vdW-DF2": 0.82, "r²SCAN+rVV10": 0.83, "optB88-vdW": 0.95, "RPBE": 0.91}, {"member": "PtSi(011)", "rev-vdW-DF2": 2.01, "r²SCAN+rVV10": 2.15, "optB88-vdW": 2.03, "RPBE": 1.75}, {"member": "Rh(100)", "rev-vdW-DF2": 0.84, "r²SCAN+rVV10": 0.83, "optB88-vdW": 0.95, "RPBE": 1.0}, {"member": "Rh(111)", "rev-vdW-DF2": 0.96, "r²SCAN+rVV10": 0.96, "optB88-vdW": 1.08, "RPBE": 1.08}, {"member": "Rh(211)", "rev-vdW-DF2": 0.77, "r²SCAN+rVV10": 0.75, "optB88-vdW": 0.87, "RPBE": 0.86}, {"member": "Ru(0001)", "rev-vdW-DF2": 0.71, "r²SCAN+rVV10": 0.68, "optB88-vdW": 0.84, "RPBE": 0.84}, {"member": "δ-Ni₂Si(100)", "rev-vdW-DF2": 1.22, "r²SCAN+rVV10": 1.25, "optB88-vdW": 1.27, "RPBE": 1.35}], "agreement": {"margin": 0.05, "all methods but RPBE": {"on_each_member's_sign": {"agree": 11, "disagree": 0}, "on_each_pair's_order": {"agree": 48, "disagree": 0, "too_close_to_tell": 7}}, "all methods": {"on_each_member's_sign": {"agree": 11, "disagree": 0}, "on_each_pair's_order": {"agree": 46, "disagree": 1, "too_close_to_tell": 8}}, "r²SCAN+rVV10 against rev-vdW-DF2": {"on_each_member's_sign": {"agree": 11, "disagree": 0}, "on_each_pair's_order": {"agree": 50, "disagree": 0, "too_close_to_tell": 5}, "mean_difference": 0.0155, "mean_absolute_difference_as_percent_of_the_mean_size": 2.9, "mean_absolute_difference_in_changes_between_members_as_percent_of_their_mean_size": 11.1}, "optB88-vdW against rev-vdW-DF2": {"on_each_member's_sign": {"agree": 11, "disagree": 0}, "on_each_pair's_order": {"agree": 48, "disagree": 0, "too_close_to_tell": 7}, "mean_difference": 0.0855, "mean_absolute_difference_as_percent_of_the_mean_size": 8.6, "mean_absolute_difference_in_changes_between_members_as_percent_of_their_mean_size": 12.9}, "RPBE against rev-vdW-DF2": {"on_each_member's_sign": {"agree": 11, "disagree": 0}, "on_each_pair's_order": {"agree": 47, "disagree": 1, "too_close_to_tell": 7}, "mean_difference": 0.0827, "mean_absolute_difference_as_percent_of_the_mean_size": 11.8, "mean_absolute_difference_in_changes_between_members_as_percent_of_their_mean_size": 25.4}}}]}